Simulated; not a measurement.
{"formula": "Eu2H3Cl", "space_group": "P-3m1", "property": "infrared spectrum", "method": {"name": "PBEsol+U (U = 8.8 eV on Eu), from the harmonic vibrations at Γ and the Born charges", "program": "dft", "known_error": "In our tests of r²SCAN on 200 measured infrared and Raman lines of 41 crystals, half of the frequencies were within 1.6% and nine in ten within 7%, soft ones worst, but no intensity was compared with a measurement; none of those tests was on a magnet or was in PBEsol+U."}, "notes": ["By symmetry, the optical modes are 2A1g + 2Eg, seen in Raman spectra alone; and 3A2u + 3Eu, seen in infrared spectra alone.", "Only a few kinds of bond are examined in naming a mode's motion, so it may also stretch others.", "The lines are at their harmonic, transverse frequencies. Stability away from Γ wasn't calculated. Intensities are areas, averaged over directions and for a mole of the formula as it's written. A relative one has the largest as 100, and is null where symmetry forbids the line. Brackets give the direction of the field that is absorbed. Only the main shares of the kinetic energy are given.", "The remaining notes are on the crystal's structure and ground state.", "r²SCAN can make the volume of a compound of divalent Eu 5% too small.", "r²SCAN puts europium's filled 4f states too high, so the real gap may be much wider than r²SCAN's.", "r²SCAN can choose the wrong magnetic order, or give one to a crystal that really has none."], "caution": "The crystal's structure or ground state is in some doubt; see the notes after the results.", "structure": {"cell": {"a": 4.021, "c": 6.755}, "sites": [["Eu", "2d", "1/3", "2/3", 0.2007], ["H", "1a", 0, 0, 0], ["H", "2d", "1/3", "2/3", 0.8457], ["Cl", "1b", 0, 0, 0.5]], "relaxed_in": "r²SCAN", "starting_structure": "a calculated one from the Materials Project"}, "values": {"infrared_active_lines": 6, "strongest_line_cm-1": 515, "its_intensity_km_per_mol": 6451, "total_intensity_km_per_mol": 10528, "highest_polar_longitudinal_frequency_cm-1": 1101, "lines": [{"frequency_cm-1": 78, "symmetry": "Eg", "relative_intensity": null, "raman_active": true, "kinetic_energy": "Eu 100%"}, {"frequency_cm-1": 128, "symmetry": "Eu (⊥ c)", "relative_intensity": 3, "raman_active": false, "kinetic_energy": "Cl 90%"}, {"frequency_cm-1": 132, "symmetry": "A1g", "relative_intensity": null, "raman_active": true, "kinetic_energy": "Eu 100%"}, {"frequency_cm-1": 170, "symmetry": "A2u (∥ c)", "relative_intensity": 2, "raman_active": false, "kinetic_energy": "Cl 89%"}, {"frequency_cm-1": 515, "symmetry": "Eu (⊥ c)", "relative_intensity": 100, "raman_active": false, "kinetic_energy": "H 99%", "motion": "stretches Eu–H"}, {"frequency_cm-1": 699, "symmetry": "A2u (∥ c)", "relative_intensity": 6, "raman_active": false, "kinetic_energy": "H 100%", "motion": "stretches Eu–H"}, {"frequency_cm-1": 803, "symmetry": "A1g", "relative_intensity": null, "raman_active": true, "kinetic_energy": "H 100%"}, {"frequency_cm-1": 819, "symmetry": "A2u (∥ c)", "relative_intensity": 22, "raman_active": false, "kinetic_energy": "H 99%"}, {"frequency_cm-1": 1017, "symmetry": "Eg", "relative_intensity": null, "raman_active": true, "kinetic_energy": "H 100%", "motion": "stretches Eu–H"}, {"frequency_cm-1": 1043, "symmetry": "Eu (⊥ c)", "relative_intensity": 30, "raman_active": false, "kinetic_energy": "H 100%", "motion": "stretches Eu–H"}]}, "ground_state": {"method": "r²SCAN", "program": "dft", "energy_above_hull_meV_per_atom": 10, "magnetic_order": "ferromagnetic", "kind_of_order_is_decided_in_this_method": false}, "notes_on_the_results": {"notes": ["In r²SCAN the gap is under 0.3 eV, so the crystal was relaxed again in PBEsol+U, with a U of 8.8 eV on Eu. These results are for that crystal, and the structure that is given is the one from which it began. The new cell is 0.7% smaller, and its gap on the k-mesh is 0.64 eV.", "The Born charges, as means over directions and each element's atoms, are 2.27 for Eu, −1.06 for H and −1.36 for Cl. A line's dipole needn't follow from the mean Born charges, since their principal values run from −1.39 to −0.78 for H.", "The remaining notes are on the crystal's structure and ground state.", "The magnetic order is undecided, since the lowest states are too close to rank with confidence.", "The gap depends on the order: in r²SCAN and on the same k-points, another state, with opposed spins and no net moment, has a gap that is 0.19 eV wider."]}, "run_times": {"this_property": ["PBEsol+U single point, 3 runs (6 atoms, spin-polarised): from 5 s (144 k-points) to 10 s (576 k-points) on 4 vCPUs (Intel Xeon), summing to 23 s.", "PBEsol+U relaxation (6 atoms, 243 k-points, spin-polarised, 5 steps): 9 s on 4 vCPUs (Intel Xeon).", "PBEsol+U single point with band energies, 3 runs (6 atoms, 450 k-points, spin-polarised): from 9 s (bands at 26 k-points) to 16 s (bands at 174 k-points) on 4 vCPUs (Intel Xeon), summing to 34 s.", "PBEsol+U DFPT Γ-point phonons, permittivity and Born charges with their ground state (6 atoms, 288 k-points, 1,536-point k-mesh for the density and further k-points of its own for the field's response, spin-polarised): 46 s on 16 vCPUs (AMD EPYC).", "Together these used 17 vCPU-minutes."]}}